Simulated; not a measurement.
{"formula": "Tb2Fe12P7", "space_group": "Pm", "property": "magnetic moments under pressure", "method": {"name": "r²SCAN, from cells of slightly less and more volume with the shape and atoms relaxed, at 0 K", "program": "our DFT code", "known_error": "In our tests of r²SCAN on three strongly magnetic metals, the net moment's fall with pressure was within 12% of the measured one in two of them, but three times too small in YFe₂, and in 29 crystals whose d ln m/d ln V was 1 or more, another meta-GGA found no magnetic order in half, and typically differed by a factor of two in the rest; none of those tests used our PAW files with 4f in the core."}, "notes": ["The remaining notes are on the crystal's structure and ground state.", "Tb is calculated as trivalent, with its 4f electrons held in the core, so their moment and levels are left out. Its PAW file is pslibrary's, regenerated with an added f projector that was set by agreement with VASP.", "r²SCAN puts the magnetic metals Cr, Fe and Co too low in energy beside many of their compounds, so one that has been made can seem unstable, most of all where that element is among its competing phases.", "r²SCAN can give a metal moments that are too large, or that the real one lacks, and can choose the wrong order."], "caution": "The crystal's structure or ground state is in some doubt; see the notes after the results.", "structure": {"cell": {"a": 9.248, "b": 3.603, "c": 9.291, "beta": 119.26}, "sites": [["Tb", "1a", 0, 0, 0], ["Tb", "1b", 0.3326, 0.5, 0.6724], ["Fe", "1a", 0.0874, 0, 0.3835], ["Fe", "1a", 0.2942, 0, 0.91], ["Fe", "1a", 0.3883, 0, 0.2149], ["Fe", "1a", 0.6184, 0, 0.7126], ["Fe", "1a", 0.7792, 0, 0.1772], ["Fe", "1a", 0.8207, 0, 0.61], ["Fe", "1b", 0.049, 0.5, 0.7662], ["Fe", "1b", 0.2308, 0.5, 0.2863], ["Fe", "1b", 0.5521, 0.5, 0.1333], ["Fe", "1b", 0.5766, 0.5, 0.4693], ["Fe", "1b", 0.7071, 0.5, 0.9438], ["Fe", "1b", 0.8978, 0.5, 0.4339], ["P", "1a", 0.0829, 0, 0.6362], ["P", "1a", 0.3742, 0, 0.4575], ["P", "1a", 0.5459, 0, 0.9306], ["P", "1a", 0.6691, 0, 0.3394], ["P", "1b", 0.2534, 0.5, 0.0346], ["P", "1b", 0.7939, 0.5, 0.7505], ["P", "1b", 0.9409, 0.5, 0.2023]], "relaxed_in": "r²SCAN", "starting_structure": "a calculated one from the Materials Project"}, "values": {"log_moment_slope_with_log_volume": 2.07, "hydrostatic_bulk_modulus_GPa": 119}, "ground_state": {"method": "r²SCAN", "program": "our DFT code", "energy_above_hull_meV_per_atom": 35, "magnetic_order_without_4f_moments": "ferrimagnetic", "kind_of_order_is_decided_in_this_method": false}, "notes_on_the_results": {"notes": ["With 2% less and more volume (steps of 0.02 in ln V), and the shape and atoms relaxed, in the same magnetic order, the pressure changes by +2.59 and −2.17 GPa, which is a bulk modulus of 119 GPa. Each 1% of volume changes a by 0.28%, b by 0.37% and c by 0.33%, and the angles too.", "The integral of the spin density's size, which is 1.42 μB per atom, changes by −4.04% when squeezed and by +4.22% when stretched, so d ln m/d ln V is 2.07. The net moment changes by −0.389 and +0.581 μB per formula unit.", "The remaining notes are on the crystal's structure and ground state.", "The crystal's relaxation began in space group P-6 with 21 atoms in the primitive cell, and didn't keep that symmetry.", "The magnetic order is undecided, since the lowest states are too close to rank with confidence.", "A non-collinear magnetic order, of which none was calculated, is likely to be lower."]}, "run_times": {"this_property": ["Our DFT code, r²SCAN relaxation in a fixed cell, 9 runs (21 atoms, 320 k-points, spin-polarised): from 3.9 min (6 steps) to 17 min (7 steps) on 16 vCPUs, summing to 71 min."]}}